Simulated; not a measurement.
{"formula": "YAgSb2", "space_group": "P4/nmm", "property": "Seebeck coefficient against doping and temperature", "of": {"carriers": "electrons"}, "method": {"name": "Boltzmann equation at a constant relaxation time, on r²SCAN's bands with spin–orbit coupling", "program": "The DFT code and BoltzTraP2 26.3.1", "known_error": "In our tests on six undoped semimetals at 300 K, it had the wrong sign in four, and missed the measured coefficients by 9 to 177 μV/K. In later tests with the DFT code on ScAs and WSi₂, whose bands overlap by over 1 eV, it had the right signs, and missed their small coefficients by up to 7 μV/K. Our only test on a doped crystal whose bands overlap by over 0.1 eV in r²SCAN was Cu₃SbSe₄, which is really a semiconductor, and there it missed measured coefficients by up to 340 μV/K."}, "notes": ["Each mass is that of one parabolic band with as many electrons and the same conductivity or Seebeck coefficient. Those are of the electrons alone, and count the undoped crystal's own among them.", "The values without an axis are for grains of all orientations side by side.", "While one sign of carrier conducts, the coefficient depends on how the relaxation time changes with energy, and not on its length. The second set of values has scattering in proportion to the density of states, which in doped crystals missed measurements by more, nearly always falling short, and sometimes had the wrong sign. Among undoped semimetals it had the measured sign in CoSi, NbP, NbAs, TaAs and ScAs, but on r²SCAN's bands not in Fe₂VAl.", "Doping only moves the Fermi level in the static crystal's bands, which is crude at 10²¹ per cm³. Phonon drag and polarons are left out, and whether the crystal can be so doped or so heated isn't calculated."], "caution": "Some of these results are doubtful; see the notes after them.", "values": {"seebeck_coefficient_microvolt_per_K": null}, "structure": {"origin_choice": 2, "cell": {"a": 4.289, "c": 10.705}, "sites": [["Y", "2c", 0.25, 0.25, 0.2675], ["Ag", "2a", 0.75, 0.25, 0], ["Sb", "2b", 0.75, 0.25, 0.5], ["Sb", "2c", 0.25, 0.25, 0.8197]], "relaxed_in": "r²SCAN", "starting_structure": "a calculated one from the Materials Project"}, "ground_state": {"method": "r²SCAN", "program": "dft", "energy_above_hull_meV_per_atom": 0, "magnetic_order": "none"}, "notes_on_the_results": {"notes": ["The interpolation misses further points by about 14 meV, which is more than our check allows. So the figures are only a guide, and aren't counted as this crystal's values.", "The undoped crystal's own electrons and holes change the coefficient by 10 μV/K or more up to 10²¹ per cm³ at 300 K, up to 10²¹ at 600 K and up to 10²¹ at 900 K, and the second set's often at heavier doping and lower temperature too. Those values hang on the overlap, and on giving electrons and holes the same relaxation time. r²SCAN can close a real gap.", "The bands have an overlap of 1.00 eV, against an overlap of 0.81 eV without spin–orbit coupling. A narrow gap or an overlap can change much with the method, and these results with it.", "Within 0.3 eV of their bottom, the conduction bands have minima at a point near k = (0.46, 0, 0) (4 valleys), at a point near k = (0.42, 0.05, 0) (8 valleys, 0.06 eV higher) and at a point near k = (0.24, 0.15, 0.5) (4 valleys, 0.29 eV higher). Here k is in the reciprocal axes of the conventional cell. Valleys with a barrier of under 15 meV between them count as one.", "BoltzTraP2 interpolated the bands from 649 k-points that symmetry leaves distinct, and misses further points in and around the overlap by about 14 meV.", "If the real crystal has a gap, even HSE06 may leave it too narrow or closed, since the structure was relaxed without one, which can move the bonds that set it.", "The undoped values hang on the overlap, and the coefficient above all on the assumption that electrons and holes have the same relaxation time.", "The highest power factor is sought among the dopings of 10¹⁷ to 10²¹ per cm³ that give the coefficient the carriers' own sign, and leave the Fermi level within 0.5 eV of the overlap. At 900 K it is still rising at one of those limits. At 300, 600 and 900 K its coefficient is under 100 μV/K in size, so the carriers' own conduction of heat would leave a poor thermoelectric."]}, "run_times": {"this_property": ["r²SCAN+SOC single point with band energies, 4 runs (8 atoms, 256 k-points): from 22 s (bands at 30 k-points) to 63 s (bands at 262 k-points) on 16 vCPUs (AMD EPYC), summing to 3.1 min.", "BoltzTraP2, band interpolation and Boltzmann transport (8 atoms, 10 bands, 649 irreducible k-points): 20 s on 4 vCPUs (AMD EPYC).", "BoltzTraP2, band interpolation and search for valleys (8 atoms, 10 bands, 649 irreducible k-points): 16 s on 4 vCPUs (AMD EPYC).", "Together these used 51 vCPU-minutes."]}}